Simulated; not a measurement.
{"formula": "UNiSb2", "space_group": "P4/nmm", "property": "plasma frequency and Fermi velocity", "method": {"name": "r²SCAN", "program": "The DFT code and BoltzTraP2 26.3.1", "known_error": "In our tests on 28 metals, its plasma frequencies missed the measured ones by 13% in the median and were mostly too high, most of all in the magnets Fe and FeSn, at 1.7 and 2.6 times the measured."}, "notes": ["BoltzTraP2 interpolated the bands from 288 irreducible k-points. The sums over the Fermi surface are at 300 K, without spin–orbit coupling. The plasma frequency is Drude's, unscreened. All electrons are taken to have one mean free path λ, which isn't calculated. Correlations that make electrons heavier are left out.", "In reality an actinide's 5f bands are much changed by spin–orbit coupling and by correlation, which are left out, so these figures are only a rough guide wherever those bands reach the Fermi level.", "These are the figures of the magnetic order that is given, and can change much with that order.", "The remaining notes are on the crystal's structure and ground state.", "A partly filled 5f shell has several states in r²SCAN, and a calculation can end in one that is up to 0.1 eV per atom above the lowest, with another gap and another ranking of the magnetic orders. In our tests, r²SCAN's volumes for metals with moments on uranium ran from 4% too small to 7% too large.", "DFT can miss strong correlation in the 5f bands of uranium, so the real states at the Fermi level may be quite different.", "r²SCAN can give a metal moments that are too large, or that the real one lacks, and can choose the wrong order."], "caution": "The crystal's structure or ground state is in some doubt; see the notes after the results.", "structure": {"origin_choice": 2, "cell": {"a": 4.384, "c": 9.305}, "sites": [["U", "2c", 0.25, 0.25, 0.2348], ["Ni", "2a", 0.75, 0.25, 0], ["Sb", "2b", 0.75, 0.25, 0.5], ["Sb", "2c", 0.25, 0.25, 0.8556]], "relaxed_in": "r²SCAN", "starting_structure": "a calculated one from the Materials Project"}, "values": {"plasma_frequency_eV": 2.91, "rms_fermi_velocity_1e5_m_per_s": 3.4, "resistivity_times_mean_free_path_1e-16_ohm_m2": 21.3, "lowest_plasma_frequency_eV": 1.56, "highest_plasma_frequency_eV": 3.38, "resistivity_times_mean_free_path_along_best_axis_1e-16_ohm_m2": 16.2, "resistivity_times_mean_free_path_along_worst_axis_1e-16_ohm_m2": 57.5}, "ground_state": {"method": "r²SCAN", "program": "dft", "energy_above_hull_meV_per_atom": 30, "magnetic_order": "antiferromagnetic"}, "notes_on_the_results": {"notes": ["The plasma frequency is 3.38 eV in the ab plane and 1.56 along c, with a root mean square of 2.91. On their own k-mesh, these sums have 0.63 states per eV and atom at the Fermi level.", "The resistivity times λ is 16.2 × 10⁻¹⁶ Ω m² in the ab plane and 57.5 along c, with a harmonic mean of 21.3.", "The remaining notes are on the crystal's structure and ground state.", "The ground state's moments on uranium are the spins alone, without the orbital moments that spin–orbit coupling brings. The real moments on uranium, and their order, may be quite different, and in many such metals they vanish."]}, "run_times": {"this_property": ["r²SCAN single point with band energies, 5 runs (8 atoms, 486 k-points, spin-polarised): from 47 s (bands at 126 k-points) to 96 s (bands at 320 k-points) on 16 vCPUs (AMD EPYC), summing to 6.2 min.", "BoltzTraP2, band interpolation and Boltzmann transport, 3 runs (8 atoms, 8 bands): from 3 s (56 irreducible k-points) to 4 s (288 irreducible k-points) on 4 vCPUs (AMD EPYC), summing to 11 s.", "Together these used 1.7 vCPU-hours."]}}